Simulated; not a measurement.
{"formula": "Sr2Ti7O16", "space_group": "R-3", "property": "barrier to an ion's migration", "of": {"ion": "Sr", "charge": 2, "mechanism": "interstitial", "path": "the easiest"}, "method": {"name": "a search for hops in the learned potential PET-MAD, which gave no path to be calculated in r²SCAN", "program": "UPET 0.3.1 and ASE 3.30", "known_error": "For insulators' own interstitials we have compared only four barriers with measurements, and plain r²SCAN was 0.2 to 0.4 eV too low for F in three fluorites, and 0.06 for Ag in AgBr."}, "notes": ["The search ran in the learned potential PET-MAD, in a supercell of 100 atoms that repeats every 10.9 Å, with the crystal's lattice held. The interstitial and its saddles were then relaxed again in a cell of 200 atoms (12.2 Å), whose energies are given. The potential has no notion of charge.", "Within one search, any second potential only recalculates the energies, with no atom moved, and its figures aren't given here.", "The remaining notes are on the crystal's structure and ground state.", "The gap in r²SCAN is typically 20 to 30% too narrow, by our tests."], "structure": {"cell": {"a": 6.094, "c": 25.025}, "sites": [["Sr", "6c", 0, 0, 0.3333], ["Ti", "3a", 0, 0, 0], ["Ti", "18f", 0.0007, 0.3731, 0.8831], ["O", "6c", 0, 0, 0.2323], ["O", "6c", 0, 0, 0.4322], ["O", "18f", 0.0059, 0.2699, 0.9551], ["O", "18f", 0.0171, 0.2837, 0.1373]], "relaxed_in": "r²SCAN", "starting_structure": "a guess, made by putting other elements into a known structure and scaling its cell"}, "values": {"barrier_eV": null}, "ground_state": {"method": "r²SCAN", "program": "dft", "energy_above_hull_meV_per_atom": 69, "magnetic_order": "none"}, "notes_on_the_results": {"notes": ["No barrier is given, since in the learned potential PET-MAD the extra Sr takes a site of Ti and pushes that atom out, which would then move on in its place.", "The interstitial can rest in several forms. The lowest turned up only along one of the paths, and is at (0.59, 0.01, 0.12), with 7 O at 2.25 to 2.43 Å and 3 Ti at 2.73 to 3.12 Å (1 atom of Ti has moved 2.5 Å). Form A, which is 0.09 eV higher, is at (0.01, 0.59, 0.12), with 7 O at 2.25 to 2.47 Å and 3 Ti at 2.74 to 3.14 Å (1 atom of Ti has moved 2.5 Å). Form B, which is 0.59 eV higher, is at (0.00, 0.00, 0.12), with 7 O at 2.26 to 2.65 Å and 4 Ti at 2.76 to 3.06 Å. Form C, which is 2.59 eV higher, is at (0.05, 0.33, 0.39), with 7 O at 2.23 to 2.47 Å, 4 Ti at 2.78 to 2.97 Å and 2 Sr at 2.73 Å.", "Energies are counted from the interstitial's lowest form. The interstitial's lowest hops are one from form A to form B, of 3.04 Å, with its saddle at 2.19 eV (2.77 in the smaller cell); one from form A to form C, of 2.09 Å, at 2.80 eV; one from form B to form C, of 2.76 Å, at 2.96 eV; one from form C to form C, in which 2 atoms move together, by 2.36 and 2.35 Å, at 4.33 eV in the smaller cell; one from form A to form C, of 4.08 Å, at 4.89 eV. A saddle that is given only for the smaller cell couldn't be followed into the larger. Of 35 candidate hops, 13 were followed to a saddle, and 1 of those proved to be several hops in a row. The search dropped 4 of the 35 beforehand, for lying over about 5 eV halfway or for sliding to another resting place.", "As the potential relaxes them, without DFT, the hops that it followed to a saddle cross the crystal in the ab plane at 2.96 eV, which fails a check and may be far off. That figure doesn't count as a value. Halfway along, and roughly relaxed by the potential in the smaller cell, 2 hops whose saddles weren't reached lie at 1.09 eV and 1.65 eV. The search broke down there, so that is no result. Their bands had their highest images at 39.58 eV and 6.41 eV when given up, which is no result either. Every barrier, place, length and energy here, but the perfect crystal's, comes from structures that the learned potential relaxed and DFT didn't."]}, "run_times": {"this_property": ["The learned potential PET-MAD, relaxations and nudged elastic bands for an interstitial's hops, then single points of the smaller cell in PET-OMat (101 atoms, at least 13 paths, minima and saddles relaxed again with 201 atoms): 5.1 h on 16 vCPUs (AMD EPYC)."]}}